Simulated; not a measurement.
{"formula": "Cd2SeS", "space_group": "I-42d", "property": "Pockels effect", "method": {"name": "r²SCAN perturbation theory for χ⁽²⁾, the Raman tensors and the Born charges, and r²SCAN+rVV10 finite displacements for the vibrations at Γ, in a clamped cell at 0 K and at low optical frequency", "program": "The DFT code, with our own scripts for combining those by Veithen, Gonze and Ghosez's formula", "known_error": "In our tests on three crystals whose gaps in r²SCAN are under 1.5 eV, CdSe's r was 0.9 times the measured one, GaAs's 1.4 times, and CuCl's had the wrong sign."}, "notes": ["r is in Voigt's notation, with x, y and z along a, b and c. Symmetry gives the entries that aren't listed, and all change sign in the inverted crystal.", "Each largest value is over all polarisations of the light and directions of the field. The field's sense, which isn't given, is the one that makes r positive, and its parts' signs follow that.", "A field E changes the refractive index n by −n³rE/2.", "The remaining notes are on the crystal's structure and ground state.", "The gap in r²SCAN+rVV10 is typically 20 to 30% too narrow, by our tests."], "structure": {"cell": {"a": 5.976, "c": 11.94}, "sites": [["Cd", "8d", 0.2646, 0.25, 0.125], ["Se", "4a", 0, 0, 0], ["S", "4b", 0, 0, 0.5]], "relaxed_in": "r²SCAN+rVV10", "starting_structure": "a calculated one from the Alexandria database"}, "values": {"largest_r_pm_per_V": 4.05, "largest_n3r_pm_per_V": 59.4, "largest_n3r_over_the_permittivity_along_the_field_pm_per_V": 6.3, "of_the_largest_r": {"light_polarised": "at θ = 55° from z and φ = 45° from x", "field": "at θ = 55° from z and φ = 45° from x", "electrons_part_pm_per_V": 2.9, "ions_part_pm_per_V": 1.15, "clamped_permittivity_along_the_field": 9.43, "vibrations_that_give_most": [{"frequency_cm-1": 173, "part_pm_per_V": 0.45, "kinetic_energy": "71% on Se and 28% on Cd"}, {"frequency_cm-1": 257, "part_pm_per_V": 0.26, "kinetic_energy": "88% on S"}, {"frequency_cm-1": 173, "part_pm_per_V": 0.22, "kinetic_energy": "62% on Se and 36% on Cd"}]}, "r_pm_per_V": {"r41": 3.52, "r63": 3.5}, "electrons_parts_pm_per_V": {"r41": 2.51, "r63": 2.52}, "ions_parts_pm_per_V": {"r41": 1.0, "r63": 0.98}, "refractive_indices_for_light_polarised": {"across c": 2.446, "along c": 2.451}}, "measured": ["Measured on Cd2SeS (alloy, P63mc): refractive index 2.35 (film, transmission)."], "ground_state": {"method": "r²SCAN+rVV10", "program": "dft", "energy_above_hull_meV_per_atom": 4, "magnetic_order": "none"}, "notes_on_the_results": {"notes": ["The electrons' response keeps r²SCAN's own gap, which is about 1.3 eV on its k-mesh, though a mesh can miss the band edges. The cell is clamped, as above its acoustic resonances, so the part that a piezoelectric strain adds is left out.", "The product n³r is largest for about the same light and field as r.", "The ratio of n³r to the clamped permittivity along the field is largest for about the same light and field as r."]}, "run_times": {"this_property": ["r²SCAN DFPT Raman tensors and χ⁽²⁾ with their ground state (8 atoms, 4×4×4 k-mesh, 8×8×8 k-mesh for the density and further k-points of its own for the field's response): 4.7 min on 16 vCPUs (AMD EPYC).", "r²SCAN+rVV10 finite-difference Γ-point phonons with their ground state (8 atoms, 147 k-points): 59 s on 16 vCPUs (AMD EPYC).", "r²SCAN DFPT permittivity and Born charges with their ground state (8 atoms, 147 k-points, 8×8×8 k-mesh for the density and further k-points of its own for the field's response): 1.9 min on 16 vCPUs (AMD EPYC).", "Together these used 2.0 vCPU-hours."]}}